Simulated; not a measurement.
{"formula": "CuInHfTe3", "space_group": "P2_1/m", "property": "Bader charges", "method": {"name": "r²SCAN+rVV10, with Bader's analysis of the density", "program": "our DFT code", "known_error": "In our tests on over 100 crystals, our DFT code's and VASP's mean charges of an element differed by 0.01 e in the median, and by about 0.3 e at most, in perchlorates, where our DFT code's match a calculation with all the electrons."}, "notes": ["Sites are numbered by element in the order of the structure's list, and are given only where an element's atoms differ by 0.05 e or more.", "A Bader charge is not an oxidation state: in a salt it's usually smaller, and in an alloy it also counts how the atoms share the space.", "Our own script averages the atoms' charges, and gives any maximum of the density on a bond between two like atoms of a non-metal or metalloid to those atoms.", "The values leave out spin–orbit coupling.", "The remaining notes are on the crystal's structure and ground state.", "The ground state's two gaps alone don't show whether spin–orbit coupling has inverted the bands.", "r²SCAN+rVV10 puts Cu's and Ag's filled d levels too high, so such a compound's gap is typically 0.6 to 1.1 eV too narrow, and can close."], "structure": {"cell": {"a": 8.419, "b": 4.05, "c": 10.574, "beta": 111.02}, "sites": [["Cu", "2e", 0.0815, 0.25, 0.1034], ["In", "2e", 0.2885, 0.25, 0.8019], ["Hf", "2e", 0.7086, 0.25, 0.6734], ["Te", "2e", 0.0597, 0.25, 0.343], ["Te", "2e", 0.5587, 0.25, 0.3731], ["Te", "2e", 0.7513, 0.25, 0.948]], "relaxed_in": "r²SCAN+rVV10", "starting_structure": "a calculated one from the Alexandria database"}, "values": {"mean_charges_e": {"Cu": 0.14, "In": 0.58, "Hf": 1.8, "Te": -0.84}, "charges_of_unlike_sites_e": {"Te1": -0.83, "Te2": -0.97, "Te3": -0.71}, "mean_basin_volumes_Å3": {"Cu": 15.0, "In": 28.8, "Hf": 14.8, "Te": 36.6}}, "ground_state": {"method": "r²SCAN+rVV10", "program": "our DFT code", "energy_above_hull_meV_per_atom": 76, "magnetic_order": "none"}, "run_times": {"this_property": ["Our DFT code, r²SCAN+rVV10 single point with Bader charges (12 atoms, 120 k-points): 37 s on 16 vCPUs (Intel Xeon)."]}}